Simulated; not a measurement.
{"formula": "Ru2GaP", "space_group": "P4/mmm", "property": "optical response and colour of a metal", "method": {"name": "r²SCAN", "program": "dft", "known_error": "In our tests on 21 metals, its reflectance near 633 nm missed the measured one by 4 percentage points in the median, but by 19 to 28 in copper, TiN and AuAl₂, and in an earlier test by 38 in VN."}, "notes": ["The spectrum is that of independent particles, without local fields or spin–orbit coupling. The free electrons' damping isn't calculated, but taken as 0.1 eV. The transitions between bands are smeared by 0.1 eV, and their lifetimes, which would smooth peaks and dips, are left out.", "A reflectance is a flat surface's at normal incidence, and the colour is that of its mirror reflection in daylight. They and ε are means over polarisations. The film is free-standing and has that mean ε, and the sunlight is AM1.5G. The sphere is far smaller than the wavelength, and a value for a range is a mean over photon energy. The dip is the lowest clear local minimum from 390 to 750 nm, and its place is only rough.", "The lowest plasmon is taken as the first energy at which ε₁ rises through zero with an ε₂ under 2, or under 5 if that zero is sharp. The strongest peak of energy loss can lie far higher. Over 8 eV ε₁ often grazes zero, so the plasmon can be many eV wide, and another zero could have counted. Its energy hasn't been tested against measurement."], "values": {"unscreened_plasma_energy_of_free_electrons_eV": 6.21, "least_unscreened_plasma_energy_over_polarisations_eV": 5.19, "polarisation_of_plasmon_and_onset": "across c", "lowest_plasmon_eV": 22.13, "interband_onset_eV": null, "reflectance_percent": {"450 nm": 57, "550 nm": 48, "633 nm": 43, "650 nm": 42}, "permittivity_at_633_nm": {"ε1": 13, "ε2": 14}, "dip_in_reflectance": {"wavelength_nm": 700, "reflectance_percent": 41}, "interband_ε2": {"0.5 eV": 21, "0.75 eV": 9.2, "1 eV": 7.3, "1.25 eV": 8.5, "1.5 eV": 11, "2 eV": 14, "3 eV": 24, "5 eV": 7.6}, "colour_CIELAB": {"L*": 75, "a*": -2, "b*": -8, "C*": 8}, "sunlight_absorbed_by_an_opaque_piece_percent": 45, "daylight_through_a_10_nm_film_percent": 21, "width_of_hyperbolic_range_eV": 0.0, "absorption_of_a_small_sphere_in_water_um2_per_um3": {"400 to 700 nm": 8.7, "700 to 1350 nm": 8.1}, "mean_interband_ε2_from_800_to_2500_nm": 9.9}, "structure": {"cell": {"a": 2.927, "c": 6.013}, "sites": [["Ru", "2g", 0, 0, 0.2678], ["Ga", "1c", 0.5, 0.5, 0], ["P", "1d", 0.5, 0.5, 0.5]], "relaxed_in": "r²SCAN", "starting_structure": "a calculated one from the Alexandria database"}, "ground_state": {"method": "r²SCAN", "program": "dft", "energy_above_hull_meV_per_atom": 117, "magnetic_order": "none"}, "notes_on_the_results": {"notes": ["The free electrons' plasma energy is 6.21 eV (6.7 across c and 5.2 along c). The plasmon is given for light polarised across c, where the crystal conducts best. That polarisation's ε₁ first rises through zero at 1.45 eV, but with an ε₂ of 11 that is too damped to count as a plasmon. The lowest zero that is sharp, or has little loss, is the plasmon at 22.13 eV.", "Up to 8 eV, the mean ε₂ of the transitions between bands has local peaks of 28 at 2.7 eV and 13 at 6.6 eV. For light polarised across c, the ε₂ of the transitions between bands is already over 1 at 0.3 eV, the lowest energy that is looked at, so no onset is given. A clear window, in which it stays under 1 just above the plasmon, is looked for only where the plasmon lies under 5 eV.", "At 633 nm, depending on the polarisation, it reflects 41% across c and 46% along c, a contrast of 5 points.", "Between 0.5 and 5 eV, a small sphere of it in water absorbs with its most prominent peak at 4.68 eV, where its cross-section for each volume is 58 μm² per μm³ and ε is −2.3 + 7.5i for the polarisation that absorbs most. The sphere's plasmon needs ε₁ near −3.5 and a small ε₂.", "From 3.24 eV to 3.72 eV, ε₁ is negative for one polarisation and positive for another, and that is the widest of several such stretches. But to count as hyperbolic it has to be larger in size than ε₂ in both, and no such range is 0.05 eV wide. Within that stretch it comes nearest at 3.39 eV, where ε is 2.7 + 14i across c and −3.4 + 18i along c."]}, "run_times": {"this_property": ["r²SCAN single point with independent-particle optics (4 atoms, 1,152 k-points, 54 bands, k·p interpolation between the k-points): 67 s on 4 vCPUs (Intel Xeon)."]}}